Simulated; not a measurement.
{"formula": "Ba2CuSnS5", "space_group": "Cmc2_1", "property": "Mössbauer parameters", "of": {"nucleus": "119Sn"}, "method": {"name": "r²SCAN+rVV10", "program": "dft", "known_error": "In our tests its isomer shifts missed 27 measured ones by 0.12 mm/s on average, and its splittings were typically a quarter off, and too large for tin(II)."}, "notes": ["The parameters are for atoms at rest. Velocities are for the γ ray of 23.87 keV. The splitting has the sign of eQVzz, for the excited level's tabulated quadrupole moment Q of −132 mb (Stone, IAEA, INDC(NDS)-0833, 2021).", "The hyperfine field rests on the calculated magnetic order, leaves out its orbital and dipolar parts, and isn't given as a value. At Sb in Pd₂MnSb it was 15% too large (Phys. Rev. C 13, OSTI 7362589).", "The isomer shift is against CaSnO₃ or SnO₂, from the density at the nucleus by a straight line that is fitted to the measured shifts of 27 sites. How well it ranks similar crystals hasn't been tested.", "Spin–orbit coupling is left out, which can move the gradients at and beside Sn. In our tests it moved some heavy elements' by next to nothing, and Bi's in Bi₂Se₃ by over half.", "The gradients are those of the magnetic state, whose order, uneven filling of the orbitals or slight distortion can give a site a gradient or an asymmetry that the structure's symmetry forbids."], "caution": "The crystal's structure or ground state is in some doubt; see the notes after the results.", "structure": {"cell": {"a": 4.007, "b": 18.145, "c": 12.4}, "sites": [["Ba", "4a", 0, 0.1166, 0], ["Ba", "4a", 0, 0.1254, 0.3849], ["Cu", "4a", 0, 0.4352, 0.2726], ["Sn", "4a", 0, 0.2116, 0.6799], ["S", "4a", 0, 0.0701, 0.6878], ["S", "4a", 0, 0.2895, 0.0418], ["S", "4a", 0, 0.3035, 0.322], ["S", "4a", 0, 0.3473, 0.6913], ["S", "4a", 0, 0.501, 0.4247]], "relaxed_in": "r²SCAN+rVV10", "starting_structure": "a calculated one from the Alexandria database"}, "values": {"sites": {"Sn": {"isomer_shift_mm_per_s": 1.28, "quadrupole_splitting_mm_per_s": 1.02, "Vzz_1e21_V_per_m2": -12.1, "asymmetry": 0.26, "Vzz_axis": "along b (towards a neighbouring S)", "contact_hyperfine_field_T": null}}}, "ground_state": {"method": "r²SCAN+rVV10", "program": "dft", "energy_above_hull_meV_per_atom": 86, "magnetic_order": "antiferromagnetic"}, "notes_on_the_results": {"notes": ["At Sn the calculation gives a contact hyperfine field of size 6.8 T.", "By Löwdin's projections, Sn's valence shell holds 1.19 s and 1.94 p electrons, of which the p orbital along the axis of Vzz holds 0.67 electrons, and the two across it 0.63 each on average. These counts move charge from anions to cations, so they compare only between sites with like neighbours, and to about 0.03 electron. In our tests an imbalance of under 0.2 electron followed the gradient poorly. In a few test crystals an s electron was worth about +3.6 mm/s of shift, and a p electron −0.4.", "The remaining notes are on the crystal's structure and ground state.", "DFT often gives a metal weak moments that the real one lacks, so this one's may not be real."]}, "run_times": {"this_property": ["r²SCAN+rVV10 single point with electric field gradients, 2 runs (18 atoms, spin-polarised): 2.0 min (192 k-points) and 6.0 min (540 k-points) on 16 vCPUs (AMD EPYC).", "r²SCAN+rVV10 single point (18 atoms, 270 k-points, spin-polarised): 4.2 min on 16 vCPUs (AMD EPYC).", "Together these used 3.2 vCPU-hours."]}}